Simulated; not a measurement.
{"series": "Monolayers with Sr as an adatom", "what_changes": "the host", "about": "These values are gathered from the members' own records, and the series may have further members that aren't given here. A pair of members is compared in the methods that have both. The methods disagree on it if two put it in opposite orders, each by more than any stated margin, and it's otherwise too close to tell if one is within that margin. Signs are counted likewise. A percentage is null where the mean size is within the margin. Agreement between methods doesn't show that they're right.", "quantities": [{"quantity": "the neutral defect's formation energy, with every element from its own phase, in eV", "methods_and_checks": ["Plane-wave DFT, of single defects or pairs in free-standing monolayers, in cells of 72 to 252 sites at Γ, with no spin–orbit coupling. Each charge's lowest shape and spin was searched for, and charged cells are corrected to a lone defect. HSE06, r²SCAN+rVV10 and rev-vdW-DF2 are relaxed on their own lattices. The screened hybrid, whose exact exchange follows the sheet's screening, is a single point on HSE06's structure. X_Y is X on a site of Y, v a vacancy, ad an adatom and i an interstitial. The levels missed their lab check, by about 15% of the gap against 12 that were measured on substrates, and ordered those no better than chance. HSE06's type of doping was right in 24 of 26 cases. No formation energy was checked against a measurement."], "members": [{"member": "Sr_ad in MoS₂", "note": "The defect overlaps its images, so this value depends on the cell's size. In r²SCAN+rVV10 it moves by +0.24 eV from Γ to the zone's boundary. In r²SCAN+rVV10 and rev-vdW-DF2 a carrier spreads over the cell, unlike in HSE06.", "HSE06": 0.37, "r²SCAN+rVV10": -0.01, "rev-vdW-DF2": 0.09}, {"member": "Sr_ad in WS₂", "note": "A carrier spreads over the cell, so this value depends on the cell's size. In r²SCAN+rVV10 it moves by +0.25 eV from Γ to the zone's boundary.", "HSE06": 0.9, "r²SCAN+rVV10": 0.56, "rev-vdW-DF2": 0.58}, {"member": "Sr_ad in MoSe₂", "note": "The defect overlaps its images, so this value depends on the cell's size. In r²SCAN+rVV10 it moves by +0.12 eV from Γ to the zone's boundary. In r²SCAN+rVV10 a carrier spreads over the cell, unlike in HSE06. At the charge 0, r²SCAN+rVV10 has another shape or spin than HSE06, and rev-vdW-DF2 starts from that.", "HSE06": 0.64, "r²SCAN+rVV10": 0.4, "rev-vdW-DF2": 0.38}, {"member": "Sr_ad in MoTe₂", "HSE06": 0.54, "r²SCAN+rVV10": 0.48, "rev-vdW-DF2": 0.57}, {"member": "Sr_ad in h-BN", "note": "At the charge 0, r²SCAN+rVV10 has another shape or spin than HSE06, and rev-vdW-DF2 starts from that.", "HSE06": 1.53, "r²SCAN+rVV10": 1.71, "rev-vdW-DF2": 1.36}], "agreement": {"margin": 0.1, "all methods": {"on_each_member's_sign": {"agree": 4, "disagree": 0, "too_close_to_tell": 1}, "on_each_pair's_order": {"agree": 8, "disagree": 0, "too_close_to_tell": 2}}, "r²SCAN+rVV10 against HSE06": {"on_each_member's_sign": {"agree": 4, "disagree": 0, "too_close_to_tell": 1}, "on_each_pair's_order": {"agree": 8, "disagree": 0, "too_close_to_tell": 2}, "mean_difference": -0.168, "mean_absolute_difference_as_percent_of_the_mean_size": 30.2, "mean_absolute_difference_in_changes_between_members_as_percent_of_their_mean_size": 52.2}, "rev-vdW-DF2 against HSE06": {"on_each_member's_sign": {"agree": 4, "disagree": 0, "too_close_to_tell": 1}, "on_each_pair's_order": {"agree": 8, "disagree": 0, "too_close_to_tell": 2}, "mean_difference": -0.2, "mean_absolute_difference_as_percent_of_the_mean_size": 26.6, "mean_absolute_difference_in_changes_between_members_as_percent_of_their_mean_size": 30.2}}}, {"quantity": "the (+1/0) level, in eV above the middle of each method's own gap", "methods_and_checks": ["Plane-wave DFT, of single defects or pairs in free-standing monolayers, in cells of 72 to 252 sites at Γ, with no spin–orbit coupling. Each charge's lowest shape and spin was searched for, and charged cells are corrected to a lone defect. HSE06, r²SCAN+rVV10 and rev-vdW-DF2 are relaxed on their own lattices. The screened hybrid, whose exact exchange follows the sheet's screening, is a single point on HSE06's structure. X_Y is X on a site of Y, v a vacancy, ad an adatom and i an interstitial. The levels missed their lab check, by about 15% of the gap against 12 that were measured on substrates, and ordered those no better than chance. HSE06's type of doping was right in 24 of 26 cases. No formation energy was checked against a measurement."], "members": [{"member": "Sr_ad in MoS₂", "note": "HSE06's gap is 2.22 eV. The defect overlaps its images, so this value depends on the cell's size. In r²SCAN+rVV10 it moves by +0.16 eV from Γ to the zone's boundary. In r²SCAN+rVV10, rev-vdW-DF2 and r²SCAN+rVV10 with spin–orbit coupling a carrier spreads over the cell, unlike in HSE06.", "HSE06": 0.61, "screened hybrid": 0.59, "r²SCAN+rVV10": 0.47, "rev-vdW-DF2": 0.46}, {"member": "Sr_ad in WS₂", "note": "HSE06's gap is 2.36 eV. A carrier spreads over the cell, so this is a shallow, band-like level whose depth is mostly set by the cell's size, above all in the screened hybrid. In r²SCAN+rVV10 it moves by +0.25 eV from Γ to the zone's boundary.", "HSE06": 0.65, "screened hybrid": 0.64, "r²SCAN+rVV10": 0.52, "rev-vdW-DF2": 0.5}, {"member": "Sr_ad in MoSe₂", "note": "HSE06's gap is 1.98 eV. In r²SCAN+rVV10 and r²SCAN+rVV10 with spin–orbit coupling a carrier spreads over the cell, unlike in HSE06. At the charge 0, r²SCAN+rVV10 has another shape or spin than HSE06, and rev-vdW-DF2 starts from that.", "HSE06": 0.36, "screened hybrid": 0.37, "r²SCAN+rVV10": 0.32, "rev-vdW-DF2": 0.27}, {"member": "Sr_ad in MoTe₂", "note": "HSE06's gap is 1.57 eV.", "HSE06": 0.13, "screened hybrid": 0.21, "r²SCAN+rVV10": 0.2, "rev-vdW-DF2": 0.22}, {"member": "Sr_ad in h-BN", "note": "HSE06's gap is 5.67 eV. At the charge 0, r²SCAN+rVV10 has another shape or spin than HSE06, and rev-vdW-DF2 starts from that.", "HSE06": -0.38, "screened hybrid": 0.03, "r²SCAN+rVV10": -0.32, "rev-vdW-DF2": -0.42}], "agreement": {"margin": 0.1, "all methods": {"on_each_member's_sign": {"agree": 4, "disagree": 0, "too_close_to_tell": 1}, "on_each_pair's_order": {"agree": 8, "disagree": 0, "too_close_to_tell": 2}}, "screened hybrid against HSE06": {"on_each_member's_sign": {"agree": 4, "disagree": 0, "too_close_to_tell": 1}, "on_each_pair's_order": {"agree": 9, "disagree": 0, "too_close_to_tell": 1}, "mean_difference": 0.094, "mean_absolute_difference_as_percent_of_the_mean_size": 24.9, "mean_absolute_difference_in_changes_between_members_as_percent_of_their_mean_size": 37.4}, "r²SCAN+rVV10 against HSE06": {"on_each_member's_sign": {"agree": 5, "disagree": 0}, "on_each_pair's_order": {"agree": 9, "disagree": 0, "too_close_to_tell": 1}, "mean_difference": -0.036, "mean_absolute_difference_as_percent_of_the_mean_size": 20.7, "mean_absolute_difference_in_changes_between_members_as_percent_of_their_mean_size": 24.0}, "rev-vdW-DF2 against HSE06": {"on_each_member's_sign": {"agree": 5, "disagree": 0}, "on_each_pair's_order": {"agree": 8, "disagree": 0, "too_close_to_tell": 2}, "mean_difference": -0.068, "mean_absolute_difference_as_percent_of_the_mean_size": 24.4, "mean_absolute_difference_in_changes_between_members_as_percent_of_their_mean_size": 23.2}}}, {"quantity": "the (0/-1) level, in eV above the middle of each method's own gap", "methods_and_checks": ["Plane-wave DFT, of single defects or pairs in free-standing monolayers, in cells of 72 to 252 sites at Γ, with no spin–orbit coupling. Each charge's lowest shape and spin was searched for, and charged cells are corrected to a lone defect. HSE06, r²SCAN+rVV10 and rev-vdW-DF2 are relaxed on their own lattices. The screened hybrid, whose exact exchange follows the sheet's screening, is a single point on HSE06's structure. X_Y is X on a site of Y, v a vacancy, ad an adatom and i an interstitial. The levels missed their lab check, by about 15% of the gap against 12 that were measured on substrates, and ordered those no better than chance. HSE06's type of doping was right in 24 of 26 cases. No formation energy was checked against a measurement."], "members": [{"member": "Sr_ad in MoS₂", "note": "No such level was found in or near the gap."}, {"member": "Sr_ad in WS₂", "note": "No such level was found in or near the gap."}, {"member": "Sr_ad in MoSe₂", "note": "HSE06's gap is 1.98 eV. In HSE06 and the screened hybrid the perfect sheet's own level for trapped electrons is deeper than this one or within 0.2 eV of it, so in this step the defect holds them little better, if at all. In r²SCAN+rVV10 and r²SCAN+rVV10 with spin–orbit coupling a carrier spreads over the cell, unlike in HSE06. At the charge 0, r²SCAN+rVV10 has another shape or spin than HSE06, and rev-vdW-DF2 starts from that. At the charge -1 the carrier is lower when spread over the cell in r²SCAN+rVV10, where a higher state that holds it is counted.", "HSE06": 1.18, "screened hybrid": 1.23, "r²SCAN+rVV10": 1.13}, {"member": "Sr_ad in MoTe₂", "note": "HSE06's gap is 1.57 eV. In HSE06 and the screened hybrid the perfect sheet's own level for trapped electrons is deeper than this one or within 0.2 eV of it, so in this step the defect holds them little better, if at all.", "HSE06": 0.8, "screened hybrid": 0.81, "r²SCAN+rVV10": 0.81, "rev-vdW-DF2": 0.84}, {"member": "Sr_ad in h-BN", "note": "Its ion drifted away from the sheet."}], "agreement": {"margin": 0.1, "all methods": {"on_each_member's_sign": {"agree": 2, "disagree": 0}, "on_each_pair's_order": {"agree": 1, "disagree": 0}}, "screened hybrid against HSE06": {"on_each_member's_sign": {"agree": 2, "disagree": 0}, "on_each_pair's_order": {"agree": 1, "disagree": 0}, "mean_difference": 0.03, "mean_absolute_difference_as_percent_of_the_mean_size": 3.0, "mean_absolute_difference_in_changes_between_members_as_percent_of_their_mean_size": 10.5}, "r²SCAN+rVV10 against HSE06": {"on_each_member's_sign": {"agree": 2, "disagree": 0}, "on_each_pair's_order": {"agree": 1, "disagree": 0}, "mean_difference": -0.02, "mean_absolute_difference_as_percent_of_the_mean_size": 3.0, "mean_absolute_difference_in_changes_between_members_as_percent_of_their_mean_size": 15.8}}}]}